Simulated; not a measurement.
{"material": "amorphous SiO₂/largely crystalline HfO₂ with an oxide layer of 75% V and 25% Lu", "family": "dipole layers between amorphous silica and largely crystalline hafnia", "design": {"dopant": "Lu", "codopant": "V", "share": 75}, "added_cations_1e14_per_cm2": {"Lu": 1.81, "V": 5.44}, "method": "Learned potentials made this structure. NEP89 quenched the two films, and PET-MAD relaxed them, and then, with every mass set to 25 u, melted the middle of the stack at 5000 K, held it at 3200 K for 4.5 ps, cooled it to 1400 K in 9 ps and then to 100 K, and relaxed it. r²SCAN at 500 eV (PAW, Γ point, dipole correction) then relaxed it for up to 12 steps, towards 0.12 eV/Å. Atoms tagged 0 stayed where the potentials put them, and those tagged 2 moved as one body. The undoped stacks' and crystalline oxides' values were calculated beforehand in the DFT code, with the same PAW files. A threshold shift is the vacuum step of a blank, which is the same stack with a layer of HfO₂, less this stack's.", "check_against_measurements": "This method missed its check: for six elements, differences between mean shifts were 0.32 V off, where 0.25 was allowed and predicting no change gives 0.44. That supports a large change's direction, and not its size. The other quantities are unchecked. No measured shift was compared for Lu. No measured shift was compared for V.", "limits": "There is no silicon channel, gate metal or fixed charge, and the layer was put at the interface by hand. The potentials have no explicit long-range electrostatics. PET-MAD's energies favour large dipoles more than r²SCAN's do, so it probably exaggerates differences between layers. The slab's free faces can set its gap. The melt's height is fixed by an assumed volume for each oxide, which the added thickness mostly repeats.", "note": "This is one small glass. Its step scatters from glass to glass by 0.6 to 1.2 V, depending on the layer, so only the mean of many is a prediction. A state's shares are as the DFT code divides it among the atoms, and another division would give other shares.", "zero_of_the_shifts": "The blank only adds HfO₂ to HfO₂, which should shift nothing, yet its vacuum step lies 0.26 ± 0.05 V from that of the stack with no layer, for an unknown cause. So the zero of these shifts is unsure by about that much, and those from the blank were mostly more negative than the measured ones. This layer's mean shift is negative from the blank and positive from the stack with no layer, so the calculation doesn't show which way it moves a threshold.", "threshold_shift_of_all_cells_V": {"mean": -0.112, "standard_error": 0.066, "cells": 127, "mean_from_the_stack_with_no_layer": 0.15}, "r2SCAN": {"vacuum_step_hafnia_less_silica_eV": -0.879, "slab_gap_eV": 2.25, "highest_filled_state_shares": {"Si": 0.0, "O": 0.94, "Hf": 0.04, "Lu": 0.02, "V": 0.01}, "lowest_empty_state_shares": {"Si": 0.01, "O": 0.26, "Hf": 0.01, "Lu": 0.01, "V": 0.72}, "threshold_shift_V": 0.258, "largest_force_left_eV_per_angstrom": 0.081, "dopants": {"Lu": {"effective_coordination_number": 5.17, "oxygen_bond_angstrom": 2.185, "share_of_its_oxygens_on_Si": 0.22, "share_of_its_oxygens_on_Hf": 0.22}, "V": {"effective_coordination_number": 3.77, "oxygen_bond_angstrom": 1.715, "share_of_its_oxygens_on_Si": 0.23, "share_of_its_oxygens_on_Hf": 0.45}}, "Si_O_Si_bridges": 45, "oxygens_on_one_Si": 7, "O_O_bonds": 0}, "structure_from_the_learned_potentials": {"cell_angstrom": [10.5, 10.5, 30.0], "elements": "Si O O Si Si O O O O Si O O O Si O Si O Si O O O O Si O Si Si Si Si O O Si O O O Si Si Si Si O O O O Si O O O Si O O O O O O O O Si O O O O O O O O O Si O Si O Si O Si O O O Hf O O Hf O Hf Hf Hf O O Hf Hf O Hf O O O Hf O Hf O O O O O Hf Hf O O Hf O Hf O O O O O O Hf Hf O O Hf O O O O O Hf O Hf O O O Hf O Hf O O O Hf Hf O O Hf O O O O Lu Lu O O O O V V O V O O O O O O O V O O V V O O O O", "tags": "01111010111010101101110001110011001101001000010100111111110111100010000121221121212121122221121111212221221111211112212212112222221221121211212111111111111111111111111111", "positions_angstrom": [[6.169, 8.598, 8.571], [0.333, 1.022, 12.763], [9.909, 3.086, 9.915], [10.38, 9.798, 10.092], [7.892, 2.286, 13.048], [3.147, 6.063, 6.812], [2.76, 5.257, 10.966], [7.966, 6.501, 6.069], [5.449, 7.908, 9.821], [6.908, 9.901, 12.999], [4.299, 3.142, 15.453], [3.481, 0.656, 8.232], [6.578, 2.826, 13.852], [1.668, 5.991, 7.502], [9.523, 8.476, 10.642], [1.436, 3.488, 6.203], [1.996, 9.651, 13.208], [1.65, 0.405, 12.15], [7.749, 8.847, 8.763], [0.0, 3.658, 15.103], [4.995, 1.27, 10.254], [1.505, 7.418, 11.575], [9.06, 3.06, 6.549], [9.16, 4.525, 7.193], [2.323, 1.757, 8.42], [9.982, 3.822, 11.377], [3.961, 5.019, 12.01], [1.478, 6.138, 10.548], [2.502, 4.258, 5.19], [5.231, 5.897, 5.412], [9.164, 8.193, 9.049], [8.462, 3.412, 11.974], [0.892, 1.212, 8.941], [1.892, 6.64, 8.982], [5.221, 7.826, 11.396], [0.183, 2.327, 13.905], [6.396, 6.218, 6.556], [2.53, 8.247, 12.506], [6.425, 4.864, 7.493], [9.197, 1.808, 7.582], [1.33, 5.918, 15.116], [5.918, 7.503, 7.412], [6.14, 3.351, 6.916], [2.119, 2.193, 6.867], [5.834, 2.175, 7.986], [2.914, 2.744, 9.588], [3.899, 4.96, 5.84], [1.285, 10.038, 10.831], [10.445, 3.09, 5.608], [4.702, 3.563, 6.167], [3.852, 8.638, 11.687], [2.903, 1.384, 11.887], [0.097, 5.294, 10.855], [0.442, 3.44, 12.639], [5.035, 6.266, 11.87], [3.836, 2.254, 10.862], [4.502, 3.534, 11.612], [9.314, 0.546, 10.044], [7.493, 2.953, 6.034], [3.362, 4.956, 13.522], [6.447, 8.686, 12.04], [10.401, 9.17, 8.557], [9.064, 1.981, 14.12], [9.209, 6.753, 8.4], [0.376, 6.528, 6.582], [5.028, 0.92, 8.65], [7.412, 0.82, 12.409], [9.854, 1.72, 9.065], [5.696, 10.062, 8.15], [9.309, 6.097, 6.952], [1.32, 4.409, 7.563], [2.858, 6.052, 14.6], [7.305, 10.158, 22.992], [8.886, 0.807, 21.051], [2.051, 2.423, 24.758], [5.556, 3.794, 23.282], [10.427, 5.799, 19.927], [6.565, 2.102, 16.36], [3.807, 6.378, 24.385], [2.129, 8.872, 21.149], [2.055, 3.793, 23.285], [5.824, 6.361, 16.37], [9.054, 9.044, 23.285], [5.43, 1.084, 20.667], [5.558, 5.233, 24.809], [7.148, 1.959, 20.79], [0.559, 7.515, 20.707], [7.304, 7.632, 22.801], [0.307, 6.38, 24.385], [0.302, 7.632, 22.801], [9.055, 7.674, 24.758], [5.564, 8.797, 21.162], [1.961, 10.333, 19.182], [5.557, 10.483, 24.808], [1.871, 4.742, 19.418], [8.079, 9.233, 13.954], [4.192, 0.433, 16.176], [9.005, 3.47, 21.02], [2.052, 7.673, 24.76], [1.673, 0.224, 17.205], [2.054, 9.044, 23.286], [7.307, 6.379, 24.384], [3.8, 7.632, 22.802], [2.955, 7.457, 13.825], [0.305, 1.13, 24.383], [0.305, 10.157, 22.995], [0.238, 2.079, 20.732], [2.341, 6.354, 20.623], [2.056, 1.041, 20.884], [7.724, 0.842, 18.726], [0.301, 2.381, 22.799], [1.793, 3.965, 17.149], [3.785, 3.988, 19.238], [9.107, 4.502, 19.131], [7.137, 7.559, 20.619], [9.055, 10.482, 24.808], [3.798, 2.381, 22.799], [5.627, 4.877, 19.345], [0.307, 4.908, 22.996], [2.056, 10.482, 24.809], [5.364, 6.329, 20.715], [5.552, 2.424, 24.754], [6.004, 5.18, 14.756], [3.88, 7.74, 20.66], [2.058, 5.231, 24.81], [3.806, 1.13, 24.383], [9.052, 2.424, 24.754], [3.805, 4.908, 22.995], [5.553, 7.674, 24.757], [9.055, 3.795, 23.283], [7.586, 5.816, 19.562], [7.306, 1.131, 24.381], [3.804, 10.157, 22.995], [0.119, 0.748, 19.216], [0.323, 8.774, 19.197], [5.554, 9.045, 23.284], [3.783, 2.247, 20.576], [7.301, 2.384, 22.798], [5.597, 3.605, 21.113], [9.095, 9.889, 19.574], [9.056, 5.233, 24.808], [2.015, 3.583, 21.148], [7.306, 4.91, 22.993], [4.847, 6.592, 18.188], [1.131, 9.952, 15.419], [2.737, 2.025, 16.744], [6.143, 4.547, 17.167], [3.78, 6.148, 15.93], [3.292, 1.417, 18.759], [0.377, 3.388, 19.208], [0.569, 4.747, 16.22], [8.194, 8.894, 15.665], [5.616, 10.19, 13.98], [5.876, 3.541, 15.334], [3.311, 8.653, 18.826], [1.302, 1.596, 14.938], [2.294, 8.338, 16.341], [7.083, 10.027, 16.368], [7.638, 7.343, 16.054], [2.035, 6.39, 18.038], [7.58, 8.67, 19.089], [5.399, 9.958, 15.701], [8.996, 2.912, 17.464], [5.0, 8.377, 16.089], [7.545, 2.232, 17.749], [3.156, 7.437, 17.427], [7.107, 3.284, 19.148], [9.867, 5.309, 17.277], [9.751, 9.229, 16.139], [9.088, 8.472, 21.155]]}, "structure_after_r2SCAN": {"cell_angstrom": [10.5, 10.5, 30.0], "elements": "Si O O Si Si O O O O Si O O O Si O Si O Si O O O O Si O Si Si Si Si O O Si O O O Si Si Si Si O O O O Si O O O Si O O O O O O O O Si O O O O O O O O O Si O Si O Si O Si O O O Hf O O Hf O Hf Hf Hf O O Hf Hf O Hf O O O Hf O Hf O O O O O Hf Hf O O Hf O Hf O O O O O O Hf Hf O O Hf O O O O O Hf O Hf O O O Hf O Hf O O O Hf Hf O O Hf O O O O Lu Lu O O O O V V O V O O O O O O O V O O V V O O O O", "tags": "01111010111010101101110001110011001101001000010100111111110111100010000121221121212121122221121111212221221111211112212212112222221221121211212111111111111111111111111111", "positions_angstrom": [[6.169, 8.598, 8.571], [0.414, 1.023, 12.92], [9.976, 3.117, 9.857], [10.363, 9.808, 10.111], [8.011, 2.337, 12.962], [3.147, 6.063, 6.812], [2.825, 5.334, 10.98], [7.966, 6.501, 6.069], [5.534, 7.867, 9.825], [7.046, 9.955, 12.977], [4.506, 3.279, 15.404], [3.481, 0.656, 8.232], [6.622, 2.873, 13.631], [1.668, 5.991, 7.502], [9.514, 8.479, 10.649], [1.436, 3.488, 6.203], [2.143, 9.707, 13.164], [1.679, 0.46, 12.166], [7.749, 8.847, 8.763], [0.082, 3.88, 15.011], [4.997, 1.285, 10.248], [1.55, 7.486, 11.565], [9.06, 3.06, 6.549], [9.16, 4.525, 7.193], [2.323, 1.757, 8.42], [10.073, 3.858, 11.315], [4.045, 5.066, 11.994], [1.532, 6.189, 10.557], [2.502, 4.258, 5.19], [5.231, 5.897, 5.412], [9.163, 8.194, 9.055], [8.561, 3.47, 11.896], [0.892, 1.212, 8.941], [1.892, 6.64, 8.982], [5.294, 7.865, 11.394], [0.287, 2.478, 13.919], [6.396, 6.218, 6.556], [2.636, 8.308, 12.438], [6.425, 4.864, 7.493], [9.197, 1.808, 7.582], [1.55, 6.1, 15.079], [5.918, 7.503, 7.412], [6.14, 3.351, 6.916], [2.119, 2.193, 6.867], [5.834, 2.175, 7.986], [2.93, 2.771, 9.557], [3.899, 4.96, 5.84], [1.246, 10.098, 10.866], [10.445, 3.09, 5.608], [4.702, 3.563, 6.167], [3.914, 8.698, 11.553], [2.905, 1.457, 11.862], [0.155, 5.343, 10.833], [0.555, 3.442, 12.544], [5.126, 6.307, 11.869], [3.854, 2.3, 10.837], [4.547, 3.579, 11.553], [9.309, 0.566, 10.057], [7.493, 2.953, 6.034], [3.498, 4.997, 13.522], [6.49, 8.747, 12.054], [10.398, 9.18, 8.577], [9.148, 2.149, 14.092], [9.209, 6.753, 8.4], [0.376, 6.528, 6.582], [5.028, 0.92, 8.65], [7.578, 0.849, 12.347], [9.854, 1.72, 9.065], [5.696, 10.062, 8.15], [9.309, 6.097, 6.952], [1.32, 4.409, 7.563], [3.079, 6.174, 14.562], [7.452, 10.679, 22.977], [9.059, 1.333, 21.008], [2.199, 2.944, 24.743], [5.703, 4.315, 23.267], [10.594, 6.334, 19.876], [6.975, 2.34, 16.13], [3.954, 6.898, 24.37], [2.269, 9.4, 21.088], [2.202, 4.314, 23.27], [6.085, 6.433, 16.262], [9.202, 9.565, 23.27], [5.596, 1.62, 20.659], [5.705, 5.753, 24.794], [7.32, 2.491, 20.762], [0.681, 8.035, 20.686], [7.451, 8.153, 22.786], [0.454, 6.9, 24.37], [0.45, 8.152, 22.786], [9.202, 8.195, 24.743], [5.699, 9.312, 21.147], [2.099, 10.763, 19.188], [5.704, 11.003, 24.793], [2.051, 5.237, 19.432], [8.264, 9.272, 13.852], [4.585, 0.663, 16.33], [9.192, 4.006, 21.027], [2.199, 8.193, 24.745], [1.91, 0.465, 17.174], [2.202, 9.564, 23.271], [7.454, 6.9, 24.369], [3.947, 8.152, 22.787], [3.189, 7.524, 13.701], [0.452, 1.651, 24.368], [0.452, 10.678, 22.98], [0.403, 2.585, 20.714], [2.473, 6.873, 20.594], [2.202, 1.537, 20.879], [7.82, 1.471, 18.7], [0.448, 2.902, 22.784], [1.923, 4.172, 17.038], [3.95, 4.439, 19.241], [9.28, 5.024, 19.126], [7.288, 8.102, 20.585], [9.202, 11.003, 24.793], [3.946, 2.902, 22.784], [5.81, 5.33, 19.4], [0.454, 5.429, 22.98], [2.203, 11.002, 24.794], [5.495, 6.856, 20.65], [5.7, 2.945, 24.739], [6.279, 5.265, 14.639], [4.022, 8.244, 20.681], [2.205, 5.752, 24.795], [3.953, 1.651, 24.368], [9.2, 2.945, 24.739], [3.953, 5.428, 22.98], [5.7, 8.194, 24.742], [9.203, 4.316, 23.268], [7.755, 6.362, 19.545], [7.453, 1.651, 24.366], [3.952, 10.678, 22.98], [0.31, 1.257, 19.162], [0.442, 9.27, 19.162], [5.702, 9.566, 23.269], [3.922, 2.717, 20.563], [7.448, 2.904, 22.783], [5.747, 4.125, 21.13], [9.224, 10.445, 19.52], [9.204, 5.753, 24.793], [2.17, 4.086, 21.144], [7.453, 5.43, 22.978], [5.149, 6.816, 18.045], [1.377, 10.162, 15.378], [2.963, 2.269, 16.691], [6.45, 4.607, 17.095], [4.065, 6.331, 15.825], [3.443, 1.826, 18.751], [0.538, 3.907, 19.206], [0.708, 4.957, 16.144], [8.47, 8.978, 15.561], [5.831, 10.316, 14.027], [6.088, 3.614, 15.148], [3.541, 8.981, 18.758], [1.475, 1.843, 14.935], [2.684, 8.635, 16.202], [7.454, 10.178, 16.3], [7.871, 7.454, 15.984], [2.387, 6.708, 17.942], [7.701, 9.236, 19.072], [5.718, 10.143, 15.77], [9.134, 3.405, 17.438], [5.311, 8.554, 16.152], [7.632, 2.853, 17.656], [3.511, 7.781, 17.363], [7.334, 3.858, 19.206], [10.105, 5.68, 17.222], [10.06, 9.247, 15.966], [9.231, 9.022, 21.119]]}, "run_times": ["melt and quench of 2 cells with the learned potential PET-MAD, 64 runs (170 atoms): 2,165 to 5,495 s each on 4 vCPUs (AMD EPYC, Intel Xeon).", "r²SCAN relaxation, 128 runs (170 atoms): 115 to 897 s each on 16 vCPUs (AMD EPYC, Intel Xeon).", "HSE06 single point, 4 runs (170 atoms): 672 to 1,406 s each on 16 vCPUs (AMD EPYC, Intel Xeon)."]}